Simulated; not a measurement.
{"formula": "BaMn2AsN2", "space_group": "P-1", "property": "Bader charges", "method": {"name": "r²SCAN, with Bader's analysis of the density", "program": "our DFT code", "known_error": "In our tests on over 100 crystals, our DFT code's and VASP's mean charges of an element differed by 0.01 e in the median, and by about 0.3 e at most, in perchlorates, where our DFT code's match a calculation with all the electrons."}, "notes": ["Sites are numbered by element in the order of the structure's list, and are given only where an element's atoms differ by 0.05 e or more.", "A Bader charge is not an oxidation state: in a salt it's usually smaller, and in an alloy it also counts how the atoms share the space.", "Our own script averages the atoms' charges, and gives any maximum of the density on a bond between two like atoms of a non-metal or metalloid to those atoms.", "Electrons between the atoms, as in an electride, count as an atom's unless the density has a maximum there.", "The remaining notes are on the crystal's structure and ground state.", "A non-collinear magnetic order, of which none was calculated, may be lower.", "r²SCAN can give a metal moments that are too large, or that the real one lacks, and can choose the wrong order."], "caution": "The crystal's structure or ground state is in some doubt; see the notes after the results.", "structure": {"cell": {"a": 5.216, "b": 6.658, "c": 7.314, "alpha": 108.97, "beta": 94.97, "gamma": 98.5}, "sites": [["Ba", "2i", 0.2477, 0.3077, 0.1604], ["Mn", "2i", 0.0655, 0.1369, 0.6766], ["Mn", "2i", 0.4336, 0.8686, 0.3103], ["As", "2i", 0.2318, 0.7971, 0.575], ["N", "2i", 0.1618, 0.8904, 0.1594], ["N", "2i", 0.3607, 0.3142, 0.7829]], "relaxed_in": "r²SCAN", "starting_structure": "a calculated one from the Alexandria database"}, "values": {"mean_charges_e": {"Ba": 1.52, "Mn": 1.01, "As": -0.97, "N": -1.29}, "charges_of_unlike_sites_e": {"N1": -1.34, "N2": -1.23}, "mean_basin_volumes_Å3": {"Ba": 27.9, "Mn": 11.2, "As": 31.4, "N": 17.9}}, "ground_state": {"method": "r²SCAN", "program": "our DFT code", "energy_above_hull_meV_per_atom": 187, "magnetic_order": "antiferromagnetic"}, "notes_on_the_results": {"notes": ["The remaining notes are on the crystal's structure and ground state.", "The crystal's relaxation began in space group P2_1/m with 12 atoms in the primitive cell, and didn't keep that symmetry.", "The ground state's bands, in r²SCAN, touch or overlap only slightly, and that functional can close a real gap."]}, "run_times": {"this_property": ["Our DFT code, r²SCAN single point with Bader charges (24 atoms, 210 k-points, spin-polarised): 2.1 min on 16 vCPUs (AMD EPYC)."]}}